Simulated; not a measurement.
{"formula": "Na3CeV2Se6", "space_group": "C2/m", "property": "electric field gradients and quadrupole couplings", "method": {"name": "r²SCAN", "program": "dft", "known_error": "In our tests on 74 crystals, none a known magnet or with a U, 83 quadrupole couplings lay typically 10% from the measured ones, but small ones can be far off, and in four salts with nearly degenerate d orbitals Fe's Mössbauer splittings were mostly 1.6 to 3 times too large."}, "notes": ["The gradients are for atoms at rest. Vzz is the tensor's principal value of largest size. A coupling is the size of eQVzz/h, for the isotope's tabulated quadrupole moment Q (Stone, IAEA, INDC(NDS)-0833, 2021). A site's number counts its element's sites in the structure's order.", "Spin–orbit coupling is left out, which can move the gradients at and beside Ce. In our tests it moved some heavy elements' by next to nothing, and Bi's in Bi₂Se₃ by over half.", "The gradients are those of the magnetic state, whose order, uneven filling of the orbitals or slight distortion can give a site a gradient or an asymmetry that the structure's symmetry forbids. Where it makes a site's atoms differ, the largest is given. An NQR line leaves out the hyperfine field of that order, which would split it.", "The remaining notes are on the crystal's structure and ground state.", "r²SCAN leaves the 4f electron of trivalent Ce at the Fermi level, which can make an insulator a metal. A partly filled 4f shell has several states in r²SCAN, and a calculation can end in one that is up to 0.1 eV per atom above the lowest.", "Without a U, r²SCAN can turn an insulating sulfide or selenide with moments into a metal, as r²SCAN did GaV₄S₈ in our tests, though most such metals had no gap in HSE06 either.", "r²SCAN can give a metal moments that are too large, or that the real one lacks, and can choose the wrong order."], "caution": "Some of these results are doubtful; see the notes after them.", "values": {"sites": {"Na1": {"Vzz_1e21_V_per_m2": -0.7, "asymmetry": 0.06, "Vzz_axis": "towards a neighbouring Se", "isotope": "23Na", "quadrupole_coupling_size_MHz": 1.76, "highest_NQR_line_MHz": 0.88}, "Na2": {"Vzz_1e21_V_per_m2": -0.42, "asymmetry": 0.95, "Vzz_axis": "at 41° to its shortest bond (to Se)", "isotope": "23Na", "quadrupole_coupling_size_MHz": 1.05, "highest_NQR_line_MHz": 0.597}, "Ce": {"Vzz_1e21_V_per_m2": null}, "V": {"Vzz_1e21_V_per_m2": -2.54, "asymmetry": 0.51, "isotope": "51V", "quadrupole_coupling_size_MHz": 3.2, "highest_NQR_line_MHz": 0.667}, "Se1": {"Vzz_1e21_V_per_m2": -6.12, "asymmetry": 0.17}, "Se2": {"Vzz_1e21_V_per_m2": -6.38, "asymmetry": 0.19}}}, "structure": {"cell": {"a": 6.776, "b": 11.731, "c": 7.274, "beta": 108.31}, "sites": [["Na", "2a", 0, 0, 0], ["Na", "4g", 0, 0.3396, 0], ["Ce", "2d", 0, 0.5, 0.5], ["V", "4h", 0, 0.1674, 0.5], ["Se", "4i", 0.2128, 0, 0.7158], ["Se", "8j", 0.2469, 0.1793, 0.2827]], "relaxed_in": "r²SCAN", "starting_structure": "a calculated one from the Alexandria database"}, "ground_state": {"method": "r²SCAN", "program": "dft", "energy_above_hull_meV_per_atom": 20, "magnetic_order": "ferromagnetic", "kind_of_order_is_decided_in_this_method": false}, "notes_on_the_results": {"notes": ["In 10²¹ V/m², Vzz comes out as +2.58 (asymmetry 0.14) at Ce. That isn't given as a value, since the f shell may be partly filled, and this calculation can't be relied on for which of its orbitals are filled.", "At V, Se1 and Se2, a coarser mesh of k-points may change the gradient by up to a quarter, or by 0.04 × 10²¹ V/m² where it is small.", "Where the asymmetry is near 1, Vzz's sign and axis say little.", "The remaining notes are on the crystal's structure and ground state.", "The magnetic order is undecided, since the lowest states are too close to rank with confidence."]}, "run_times": {"this_property": ["r²SCAN single point with electric field gradients, 2 runs (12 atoms, spin-polarised): 3.7 min (360 k-points) and 4.3 min (800 k-points) on 16 vCPUs (Intel Xeon)."]}}